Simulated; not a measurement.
{"formula": "LiAt", "space_group": "P6_3mc", "property": "effective masses", "method": {"name": "r²SCAN+rVV10 without spin–orbit coupling or phonons, as the bare bands' conductivity masses, averaged over each edge's carriers at 300 K", "program": "The DFT code and BoltzTraP2 26.3.1", "known_error": "Without spin–orbit coupling, masses in compounds of Tl, Pb, Bi, Po or At can be far off, and in our tests on two lead chalcogenides were about four times the measured ones or more."}, "notes": ["A carrier's mass is the harmonic mean over directions.", "The distance to the next band is the least at one k-point, among the states within 0.1 eV of the edge.", "Spin–orbit coupling on its heavy atoms can change the masses markedly.", "The remaining notes are on the crystal's structure and ground state.", "Nearly all the compounds of At from which the hull is built are copies of like elements' compounds, so a missing competing phase is likelier than usual.", "Spin–orbit coupling, left out unless a result names it, is strong in At. In our r²SCAN tests it raised four astatides' formation energies by 0.2 eV per At atom, lowered KAtF₄'s by as much, and narrowed the astatides' gaps by up to 0.9 eV.", "The gap in r²SCAN+rVV10 is typically 20 to 30% too narrow, by our tests.", "With spin–orbit coupling a gap in r²SCAN+rVV10 is usually too narrow, so it needn't be nearer the real one than the gap without."], "caution": "The crystal's structure or ground state is in some doubt; see the notes after the results.", "values": {"electron_mass_mₑ": 0.27, "electron_masses_by_direction_mₑ": {"in the ab plane": 0.27, "along c": 0.26}, "electron_density_of_states_mass_mₑ": 0.26, "effective_density_of_conduction_states_at_300_K_per_cm3": 3.3e+18, "conduction_bottom_at": "Γ", "distance_to_the_next_conduction_band_eV": 1.45, "hole_mass_mₑ": 1.8, "hole_masses_by_direction_mₑ": {"in the ab plane": 2.0, "along c": 1.5}, "hole_density_of_states_mass_mₑ": 3.0, "effective_density_of_valence_states_at_300_K_per_cm3": 1.3e+20, "valence_top_at": "Γ", "distance_to_the_next_valence_band_eV": 0.0}, "structure": {"cell": {"a": 4.65, "c": 7.561}, "sites": [["Li", "2b", "1/3", "2/3", 0], ["At", "2b", "1/3", "2/3", 0.3765]], "relaxed_in": "r²SCAN+rVV10", "starting_structure": "a guess, made by putting other elements into another crystal's structure, with its cell estimated from like compounds, by learned potentials and a fit to DFT's volumes"}, "ground_state": {"method": "r²SCAN+rVV10", "program": "dft", "energy_above_hull_meV_per_atom": 10, "magnetic_order": "none"}, "notes_on_the_results": {"notes": ["The remaining notes are on the crystal's structure and ground state.", "The crystal lies 10 meV per atom above another structure of this formula, one built by analogy with a form of LiI, in space group P6_3/mmc."]}, "run_times": {"this_property": ["r²SCAN+rVV10 single point with band energies, 4 runs (4 atoms, 75 k-points): from 7 s (bands at 6 k-points) to 27 s (bands at 122 k-points) on 4 vCPUs (Intel Xeon), summing to 57 s.", "r²SCAN+rVV10 single point with band energies, 2 runs (4 atoms, 75 k-points, bands at 320 k-points): 16 to 17 s each on 16 vCPUs (Intel Xeon).", "BoltzTraP2, band interpolation and Boltzmann transport (4 atoms, 6 bands, 200 irreducible k-points): 19 s on 4 vCPUs (Intel Xeon).", "Together these used 14 vCPU-minutes."]}}